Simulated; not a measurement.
{"formula": "HgCd3Te4", "space_group": "P-4m2", "property": "point defect", "of": {"defect": "Li on Hg's site"}, "method": {"name": "DD-RSH-CAM supercell at one k-point, with the atoms held where r²SCAN+rVV10 left them after a search in PBEsol, and corrected for its size", "program": "VASP 6.6.1, with our DFT code for the band gap and the permittivities, and pydefect 0.10.1 for the correction", "known_error": "Four deep acceptors' levels were 0.4 to 1.2 eV deeper than measured."}, "notes": ["Charges from +1 to −1 were calculated, in a supercell of 48 atoms whose images lie 10.3 Å apart. There, at one mean-value k-point, away from Γ, VASP relaxed eight defect structures with PBEsol, and then, with r²SCAN+rVV10, the best at each charge that the defect held. A relaxation stops, often at its first step in the second functional, once it is predicted to gain under 4 meV more in the first or 8 meV in the second, and that gain is counted. One that runs out of steps may have up to 50 meV left. The size correction (after Kumagai and Oba) uses a static permittivity of 12.3 to 13.4 by axis.", "The remaining notes are on the crystal's structure and ground state.", "The ground state's two gaps alone don't show whether spin–orbit coupling has inverted the bands.", "Without spin–orbit coupling, a narrow gap in r²SCAN+rVV10 of a compound of Sb, Te, Hg or Tl can be too wide as well as too narrow.", "With spin–orbit coupling a gap in r²SCAN+rVV10 is usually too narrow, unless the bands are inverted, so it needn't be nearer the real one than the gap without."], "caution": "Some of these results are doubtful; see the notes after them.", "values": {"host_band_gap_eV": 1.44, "stable_charges": [1, -1], "further_charges_may_be_stable": true, "transition_levels": [{"charges": "+1/-1", "above_valence_band_eV": 0.13, "below_conduction_band_eV": 1.31}]}, "structure": {"cell": {"a": 4.611, "c": 13.03}, "sites": [["Hg", "1a", 0, 0, 0], ["Cd", "1d", 0, 0, 0.5], ["Cd", "2f", 0.5, 0.5, 0.2501], ["Te", "2g", 0, 0.5, 0.1256], ["Te", "2g", 0, 0.5, 0.625]], "relaxed_in": "r²SCAN+rVV10", "starting_structure": "a calculated one from the Alexandria database"}, "ground_state": {"method": "r²SCAN+rVV10", "program": "our DFT code", "energy_above_hull_meV_per_atom": 3, "magnetic_order": "none"}, "notes_on_the_results": {"notes": ["VASP then ran DD-RSH-CAM on three of the defect's structures and on the perfect cell, with the atoms held. Those are the states that were stable in r²SCAN or might become so, and the hybrid hasn't tested any other charge. The valence-band top is the perfect cell's highest level, moved by r²SCAN's step from its k-point to the true top, and the gap of 1.4 eV is DD-RSH-CAM's by our DFT code. These values leave out spin–orbit coupling, which narrows the ground state's gap by 0.25 eV. DD-RSH-CAM's share of exact exchange falls from 100% at short range to 11% at long range, which is the inverse of the crystal's electronic permittivity, and is half way between at 0.4 Å.", "As the Fermi level rises through the gap, the defect's charge goes from +1 to −1. (+1/−1) lies 0.13 eV above the valence-band top and 1.31 eV below the conduction-band bottom. It takes more than one electron at once, but there the charge 0 lies 0.10 eV higher by a hydrogen-like estimate, so near that a negative U isn't shown.", "Counting from the valence-band top, the study from r²SCAN+rVV10's energies, in HSE06's gap of 1.1 eV, has (0/−1) shallow, about 0.032 eV from the valence-band top by a hydrogen-like model.", "At a charge of −1, it has 4 Te at 2.73 Å, where Hg had 4 Te at 2.83 Å. At a charge of +1, it has 4 Te at 2.59 to 2.78 Å, where Hg had 4 Te at 2.83 Å, and lies 0.6 Å off the site, and 2 Te atoms have moved 0.9 Å towards the defect's site.", "In DD-RSH-CAM some of the charge is in a band at a charge of 0, so that state is left out.", "Places off the site weren't searched at a charge of −1, and so small an ion may lie lower at one. This Li has no valence electron left to give once the defect's charge is −1, so at +1 the further holes are on the host's atoms, some of which may have formed a new bond. Only the nearest neighbours are listed, so longer bonds may be left out.", "A charge of 0 came out stable in r²SCAN, and here its energy is only an estimate, so the level that skips it may be false."]}, "run_times": {"this_property": ["Our DFT code, r²SCAN DFPT permittivity and Born charges with their ground state (8 atoms, 128 k-points, further k-points of its own for the field's response): 31 s on 16 vCPUs (AMD EPYC).", "Our DFT code, RPA@r²SCAN dielectric matrix at one q-point with its ground state (8 atoms, 4 k-points, 1,156 empty bands, 150 eV screening cutoff): 32 s on 16 vCPUs (AMD EPYC).", "Our DFT code, DD-RSH-CAM single point (8 atoms, 50 k-points): 61 s on 16 vCPUs (AMD EPYC).", "Our DFT code, r²SCAN single point, 2 runs (8 atoms): 8 s (32 k-points) and 12 s (128 k-points) on 4 vCPUs (AMD EPYC).", "Our DFT code, r²SCAN single point with band energies, 3 runs (8 atoms): from 11 s (100 k-points, bands at 3 k-points) to 29 s (100 k-points, bands at 63 k-points) on 4 vCPUs (AMD EPYC), summing to 52 s.", "Our DFT code, HSE06 single point (8 atoms, 50 k-points): 45 s on 16 vCPUs (AMD EPYC).", "Our DFT code, r²SCAN DFPT Γ-point phonons, permittivity and Born charges with their ground state (8 atoms, 128 k-points, further k-points of its own for the field's response): 83 s on 16 vCPUs (AMD EPYC).", "pydefect, finite-size charge corrections, 9 runs: 2 s each on 4 vCPUs, summing to 18 s.", "Its runs, timed or not, include those on the perfect crystal, and the semilocal search for the defect's structures."]}}